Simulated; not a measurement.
{"formula": "Cs2HgSe2", "space_group": "Pbam", "property": "point defect", "of": {"defect": "Hg vacancy"}, "method": {"name": "r²SCAN+rVV10 supercell at one k-point, searched from several starting structures in PBEsol, corrected for its size, and set against HSE06's band edges", "program": "VASP 6.6.1, with our DFT code for the band edges and the permittivity, and pydefect 0.10.1 for the correction"}, "notes": ["Charges from +2 to −2 were calculated, in a supercell of 50 atoms whose images lie 12.5 Å apart. There, at one mean-value k-point, away from Γ, VASP relaxed 18 defect structures with PBEsol, and then, with r²SCAN+rVV10, the best at each charge that the defect held. A relaxation stops, often at its first step in the second functional, once it is predicted to gain under 4 meV more in the first or 8 meV in the second, and that gain is counted. One that runs out of steps may have up to 50 meV left. The size correction (after Kumagai and Oba) uses a static permittivity of 5.7 to 7.9 by axis.", "Only the nearest neighbours are listed, so longer bonds may be left out.", "The remaining notes are on the crystal's structure and ground state.", "The gap in r²SCAN+rVV10 is typically 20 to 30% too narrow, by our tests."], "caution": "Some of these results are doubtful; see the notes after them.", "values": {"stable_charges": null, "transition_levels": null, "formation_energy_with_fermi_level_at_valence_band_top_eV": null, "formation_energy_with_fermi_level_in_mid_gap_eV": null}, "structure": {"cell": {"a": 8.221, "b": 10.265, "c": 4.734}, "sites": [["Cs", "4g", 0.1057, 0.3314, 0], ["Hg", "2b", 0, 0, 0.5], ["Se", "4h", 0.2282, 0.5933, 0.5]], "relaxed_in": "r²SCAN+rVV10", "starting_structure": "a measured one from the Crystallography Open Database"}, "ground_state": {"method": "r²SCAN+rVV10", "program": "our DFT code", "energy_above_hull_meV_per_atom": 0, "magnetic_order": "none"}, "notes_on_the_results": {"notes": ["The band edges are HSE06's, by our DFT code, 2.9 eV apart. Aligned by the mean electrostatic potential, HSE06's valence-band top lies 0.34 eV below r²SCAN+rVV10's, and its conduction-band bottom 0.26 eV above r²SCAN+rVV10's, whose gap is 2.25 eV with the supercell's settings. These values leave out spin–orbit coupling, which narrows the ground state's gap by 0.08 eV. Unless it is said below, a deep level stays put while those edges move, so its depth changes by that edge's shift.", "The defect's levels aren't settled, since at a charge of +2 the whole cell rearranged. Started from the same rearrangement, the perfect supercell gains nothing that matters in PBEsol, so the rearrangement is the defect's own, and reaches too far for this cell.", "The study goes on without counting those runs of the defect, so none of the numbers below is settled. As the Fermi level rises through the gap, the defect's charge goes from +1 to 0, then −2. (+1/0) lies 0.61 eV above the valence-band top and 2.24 eV below the conduction-band bottom. (0/−2) lies 2.04 eV above the valence-band top and 0.82 eV below the conduction-band bottom. It takes more than one electron at once (negative U), and there the charge −1 lies 0.17 eV higher with its hole self-trapped (and its self-interaction taken out).", "At a charge of −2, its 2 nearest Se (at first 2.43 Å away) move about 0.8 Å outwards. At a charge of 0, one Se atom nearby moves 2.7 Å, into the empty site, and then has 1 Se at 2.40 Å. At a charge of +1, with one unpaired electron and 90% of the atoms' spin on two Se, one Se atom nearby moves 1.5 Å towards the site, and then has 1 Se at 2.30 Å, while one other Se atom moves 1.1 Å towards the site.", "Formation energy, not settled: 0.68 eV with the Fermi level in mid-gap (0.07 eV at the valence-band top and −0.95 eV at the conduction-band bottom), under the conditions of growth that favour the defect most, with a chemical potential, counted from the element at 0 K, of −0.52 eV for Hg, in equilibrium with solid Cs₂Se₂ (structure by analogy). Under the conditions that favour it least, it costs 0.52 eV more. Where the energy is below zero, the defect would form until it had moved the Fermi level.", "At a charge of −1 the defect can capture an electron from the conduction-band bottom, which frees 0.98 eV. Its luminescence isn't settled, since its levels aren't, so these numbers are only for information. The atoms then move, by 17.4 amu^½ Å in mass-weighted distance, and give 0.56 eV to phonons, so the emission peaks at 0.43 eV. Of that relaxation, 0.28 eV is the correction for the cell's size, mostly for the ions' polarisation beyond it. The motion and its forces are only those within the cell. By the forces that set off that motion, the phonons' mean energy is 8 meV, and so the Huang–Rhys factor is 67. That makes the band 0.16 eV wide at half its height in the cold, and 0.40 eV at 300 K. The two states' parabolas cross 0.08 eV up, which is the classical barrier to capture without light. Any error in HSE06's gap passes into these energies. This capture is at the level (−1/−2), 1.87 eV above the valence-band top and 0.98 eV below the conduction-band bottom. That isn't among the levels above, since the state at a charge of −1 misses being stable by 0.17 eV where it comes nearest. In that state the hole traps itself. 85% of its orbital is on one Se. The Se's bond to Hg, of 2.80 Å, lengthens by 1.55 Å, and its 6 bonds to Cs, of 3.48 to 3.84 Å, change by between −0.16 and +0.12 Å. The Se moves 0.70 Å relative to those neighbours.", "At a charge of +2 and 0 at least one starting structure didn't settle, or rearranged the whole cell, and is left out. At a charge of 0 or above, the vacancy's holes can bond the anions around it in many ways. So further starting structures brought those anions together, or moved one towards the empty site. The most promising new structures, if any, were also relaxed in r²SCAN+rVV10, and count where it finds them clearly lower. A still lower one isn't ruled out.", "These further numbers aren't settled. A state at a charge of +2 isn't counted, since the whole cell rearranged. If it is counted, then by r²SCAN+rVV10's own states, at +2, +1, 0, −1 and −2, without the trapped one, (+2/+1) lies 0.01 eV above the valence-band top."], "on_the_method": {"known_error": "This sort of defect wasn't checked systematically, but donors' levels deeper than 0.1 eV were 0.4 eV from measured ones on average, and anion vacancies' 0.6 eV; formation energies were 0.5 eV off for Schottky and Frenkel pairs, nearly all in halides, and a like calculation of neutral oxygen vacancies was 0.8 eV off."}}, "run_times": {"this_property": ["Our DFT code, r²SCAN single point, 2 runs (10 atoms): 19 s (45 k-points) and 20 s (96 k-points) on 4 vCPUs (AMD EPYC).", "Our DFT code, r²SCAN single point with band energies (10 atoms, 45 k-points, bands at 54 k-points): 10 s on 16 vCPUs (AMD EPYC).", "Our DFT code, r²SCAN single point with band energies, 2 runs (10 atoms, 45 k-points): 16 s (bands at 16 k-points) and 19 s (bands at 7 k-points) on 4 vCPUs (AMD EPYC).", "Our DFT code, HSE06 single point with band energies (10 atoms, 45 k-points, bands at 4 k-points): 2.2 min on 16 vCPUs (AMD EPYC).", "Our DFT code, r²SCAN single point with band energies (10 atoms, 54 k-points, bands at 4 k-points): 21 s on 4 vCPUs (Intel Xeon).", "Our DFT code, r²SCAN DFPT Γ-point phonons, permittivity and Born charges with their ground state (10 atoms, 40 k-points, further k-points of its own for the field's response): 30 s on 16 vCPUs (AMD EPYC).", "pydefect, finite-size charge corrections, 24 runs: 2 to 4 s each on 4 vCPUs, summing to 56 s.", "Its runs, timed or not, include those on the perfect crystal, and any on an element, but not those behind its hull of competing phases."]}}